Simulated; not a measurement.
{"formula": "ZrTe2", "space_group": "P6_3mc", "property": "Bader charges", "method": {"name": "r²SCAN+rVV10, with Bader's analysis of the density", "program": "our DFT code", "known_error": "In our tests on over 100 crystals, our DFT code's and VASP's mean charges of an element differed by 0.01 e in the median, and by about 0.3 e at most, in perchlorates, where our DFT code's match a calculation with all the electrons."}, "notes": ["A Bader charge is not an oxidation state: in a salt it's usually smaller, and in an alloy it also counts how the atoms share the space.", "Our own script averages the atoms' charges, and gives any maximum of the density on a bond between two like atoms of a non-metal or metalloid to those atoms.", "Electrons between the atoms, as in an electride, count as an atom's unless the density has a maximum there.", "The values leave out spin–orbit coupling."], "values": {"mean_charges_e": {"Zr": 1.77, "Te": -0.88}, "mean_basin_volumes_Å3": {"Zr": 15.0, "Te": 40.0}}, "structure": {"cell": {"a": 3.991, "c": 13.755}, "sites": [["Zr", "2b", "1/3", "2/3", 0], ["Te", "2a", 0, 0, 0.1291], ["Te", "2b", "1/3", "2/3", 0.3717]], "relaxed_in": "r²SCAN+rVV10", "starting_structure": "a calculated one from the Open Quantum Materials Database"}, "ground_state": {"method": "r²SCAN+rVV10", "program": "our DFT code", "energy_above_hull_meV_per_atom": 9, "magnetic_order": "none"}, "notes_on_the_results": {"notes": ["The remaining notes are on the crystal's structure and ground state.", "The crystal's relaxation began in space group Cmc2_1 with 6 atoms in the primitive cell, and ended within 0.03 Å of the higher symmetry of space group P6_3mc.", "The crystal lies 9 meV per atom above another structure of this formula, one from the Materials Project in space group P-3m1.", "Spin–orbit coupling takes the ground state's density of states at the Fermi level from 0.21 to 0.29 per eV per atom."]}, "run_times": {"this_property": ["Our DFT code, r²SCAN+rVV10 single point with Bader charges (6 atoms, 480 k-points): 38 s on 4 vCPUs (AMD EPYC)."]}}